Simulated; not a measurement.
{"formula": "K3HoBr6", "space_group": "P2_1/c", "property": "band gap", "method": {"name": "HSE06, without phonons or spin–orbit coupling", "program": "our DFT code"}, "notes": ["Real 4f levels can lie within the gap, and absorb light below it.", "The remaining notes are on the crystal's structure and ground state.", "Ho is calculated as trivalent, with its 4f electrons held in the core, so their moment and levels are left out. Its PAW file is pslibrary's, regenerated with an added f projector that was set by agreement with VASP."], "structure": {"cell": {"a": 7.507, "b": 8.305, "c": 13.126, "beta": 123}, "sites": [["K", "2a", 0, 0, 0], ["K", "4e", 0.2081, 0.0933, 0.7471], ["Ho", "2d", 0.5, 0, 0.5], ["Br", "4e", 0.138, 0.1689, 0.4422], ["Br", "4e", 0.2726, 0.7124, 0.4278], ["Br", "4e", 0.4044, 0.0511, 0.2667]], "relaxed_in": "r²SCAN+rVV10", "starting_structure": "a calculated one from the Open Quantum Materials Database"}, "values": {"band_gap_eV": 5.9, "gap_type": "direct", "valence_top_at": "Γ", "conduction_bottom_at": "Γ", "least_direct_gap_eV": 5.9}, "ground_state": {"method": "r²SCAN+rVV10", "program": "our DFT code", "energy_above_hull_meV_per_atom": 11, "band_gap_eV": 5.2, "magnetic_order_without_4f_moments": "none"}, "notes_on_the_results": {"on_the_method": {"known_error": "In our tests on ten ionic halides to which it gave 4 to 6 eV, HSE06 was 1.1 to 2.6 eV narrower than the measured band gap."}}, "run_times": {"this_property": ["Our DFT code, HSE06 single point with band energies (20 atoms, 8 k-points, bands at 6 k-points): 3.8 min on 16 vCPUs (Intel Xeon)."]}}